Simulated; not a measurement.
{"formula": "CuAg8", "space_group": "P-31m", "property": "electric field gradients and quadrupole couplings", "method": {"name": "r²SCAN", "program": "dft", "known_error": "In our tests on 74 crystals, 83 quadrupole couplings of various elements lay typically 10% from the measured ones, and within 25% four times in five, though small ones can be far off."}, "notes": ["The gradients are for atoms at rest. Vzz is the tensor's principal value of largest size. A coupling is the size of eQVzz/h, for the isotope's tabulated quadrupole moment Q (Stone, IAEA, INDC(NDS)-0833, 2021). A site's number counts its element's sites in the structure's order."], "caution": "Some of these results are doubtful; see the notes after them.", "values": {"sites": {"Cu": {"Vzz_1e21_V_per_m2": -0.11, "asymmetry": 0.0, "Vzz_axis": "along c", "isotope": "63Cu", "quadrupole_coupling_size_MHz": 0.578, "highest_NQR_line_MHz": 0.289}, "Ag1": {"Vzz_1e21_V_per_m2": -0.4, "asymmetry": 0.0}, "Ag2": {"Vzz_1e21_V_per_m2": -0.51, "asymmetry": 0.73}}}, "structure": {"cell": {"a": 4.971, "c": 7.016}, "sites": [["Cu", "1a", 0, 0, 0], ["Ag", "2c", "1/3", "2/3", 0], ["Ag", "6k", 0.329, 0, 0.3292]], "relaxed_in": "r²SCAN", "starting_structure": "a calculated one from the Open Quantum Materials Database"}, "ground_state": {"method": "r²SCAN", "program": "dft", "energy_above_hull_meV_per_atom": 46, "magnetic_order": "none"}, "notes_on_the_results": {"notes": ["At Cu, a coarser mesh of k-points changes the gradient by 17%.", "By Löwdin's projections, Cu's d orbitals hold 9.86 electrons, and dxy + dx²−y² − (dxz + dyz)/2 − dz² is 0.00, with z along the axis of Vzz. These counts move charge from anions to cations, so they compare only between sites with like neighbours, and to about 0.03 electron. A positive imbalance makes Vzz more positive, but uneven p orbitals, which aren't counted, often outweigh it.", "At Ag1 and Ag2, a coarser mesh of k-points may change the gradient by up to a quarter, or by 0.04 × 10²¹ V/m² where it is small.", "The remaining notes are on the crystal's structure and ground state.", "Another structure of this formula, one from OQMD in space group I4/mmm, lies 15 meV per atom below the crystal."]}, "run_times": {"this_property": ["r²SCAN single point with electric field gradients, 2 runs (9 atoms): 17 s (1,296 k-points) and 31 s (3,072 k-points) on 16 vCPUs (Intel Xeon).", "r²SCAN single point (9 atoms, 700 k-points): 49 s on 4 vCPUs (Intel Xeon).", "Together these used 16 vCPU-minutes."]}}